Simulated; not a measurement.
{"series": "Guests on La's site in La2O3 (Ia-3)", "what_changes": "the guest", "about": "These values are gathered from the members' own records, and the series may have further members that aren't given here. A pair of members is compared in the methods that have both. The methods disagree on it if two put it in opposite orders, each by more than any stated margin, and it's otherwise too close to tell if one is within that margin. Signs are counted likewise. A percentage is null where the mean size is within the margin. Agreement between methods doesn't show that they're right.", "quantities": [{"quantity": "the donor level, at which it stops being positive, in eV below the conduction-band bottom", "methods_and_checks": ["Each member is one guest atom in a supercell at one k-point, corrected for the cell's size, and usually by a larger cell in r²SCAN, which in narrow gaps has four. With VASP its structures were searched for in PBEsol and relaxed in r²SCAN, with rVV10 where that is named. The hybrids HSE06 and DD-RSH-CAM, in our DFT code, start mainly from those and from each other's, and r²SCAN's levels are set against HSE06's band edges, so the three aren't independent. Spin–orbit coupling is left out. Where an element has several sites, members may be on different ones. A value that isn't settled is left out, and the members' own records have further doubts. On 104 measured levels r²SCAN was 14% of the gap off on average, which passed our mark. It missed on 3d metals on a site and in Ge. On 105 measured levels HSE06 was 13% of the gap off on average, which passed our mark. It missed on 3d metals on a site, on interstitials and in Ge. On 98 measured levels DD-RSH-CAM was 16% of the gap off on average, which passed our mark. It missed on 3d metals on a site, on interstitials, in Ge, on single acceptors, on interstitial hydrogen and on 3d metals. The tests of the method as it's run here weren't blind: the calculation, and our rules for which values count, were refined after results on those cases had been seen, though nothing was fitted to them. In earlier blind tests against measurement, all three passed our mark on hydrogen and missed it on single donors, and r²SCAN passed it on 3d metals and missed it on single acceptors. A level in the gap is never negative, so the tally of signs says nothing here."], "members": [{"member": "Li", "note": "It is (+1/−1) in r²SCAN. It is (+1/−2) in HSE06 and DD-RSH-CAM. It rests on a trapped carrier's orbital in r²SCAN. It was also given starting structures that our other runs suggested, which other members may have lacked.", "r²SCAN": 3.78, "HSE06": 3.67, "DD-RSH-CAM": 3.93}, {"member": "B", "note": "It rests on a trapped carrier's orbital in r²SCAN. It isn't settled in HSE06.", "r²SCAN": 3.96, "DD-RSH-CAM": 4.18}, {"member": "C", "note": "It is (+1/−1) in each method.", "r²SCAN": 1.56, "HSE06": 1.39, "DD-RSH-CAM": 1.58}, {"member": "Na", "note": "None is counted, though there may be one, in r²SCAN. It isn't settled in HSE06 and DD-RSH-CAM."}, {"member": "Mg", "note": "It is (+1/−1) in each method.", "r²SCAN": 3.76, "HSE06": 3.64, "DD-RSH-CAM": 3.91}, {"member": "Al", "note": "It is (+2/0) in each method.", "r²SCAN": 3.84, "HSE06": 3.65, "DD-RSH-CAM": 3.87}, {"member": "P", "note": "It is (+2/0) in each method.", "r²SCAN": 1.64, "HSE06": 1.57, "DD-RSH-CAM": 1.77}, {"member": "K", "note": "None is counted, though there may be one, in r²SCAN. It isn't settled in HSE06 and DD-RSH-CAM."}, {"member": "Ca", "note": "It is (+1/−1) in each method.", "r²SCAN": 4.04, "HSE06": 3.92, "DD-RSH-CAM": 4.21}, {"member": "Sc", "note": "It is (+2/0) in HSE06 and DD-RSH-CAM. It rests on a trapped carrier's orbital in r²SCAN.", "r²SCAN": 4.13, "HSE06": 4.02, "DD-RSH-CAM": 4.28}, {"member": "Ti", "note": "It isn't settled in r²SCAN.", "HSE06": 0.84, "DD-RSH-CAM": 1.41}, {"member": "V", "r²SCAN": 1.77, "HSE06": 1.79, "DD-RSH-CAM": 2.68}, {"member": "Cr", "r²SCAN": 2.72, "HSE06": 2.84, "DD-RSH-CAM": 3.85}, {"member": "Mn", "note": "It is (+2/0) in r²SCAN and HSE06. It isn't settled in DD-RSH-CAM.", "r²SCAN": 3.16, "HSE06": 3.54}, {"member": "Fe", "note": "It isn't settled in DD-RSH-CAM.", "r²SCAN": 3.59, "HSE06": 3.96}, {"member": "Co", "note": "It is (+3/0) in HSE06 and DD-RSH-CAM. It has no larger supercell.", "r²SCAN": 3.58, "HSE06": 3.96, "DD-RSH-CAM": 4.21}, {"member": "Ni", "note": "It is (+2/−1) in HSE06. It isn't settled in DD-RSH-CAM. It has no larger supercell.", "r²SCAN": 3.6, "HSE06": 3.69}, {"member": "Cu", "note": "None is counted, though there may be one, in r²SCAN. It isn't settled in HSE06 and DD-RSH-CAM. It has no larger supercell."}, {"member": "Zn", "note": "It is (+1/−1) in each method.", "r²SCAN": 3.83, "HSE06": 3.68, "DD-RSH-CAM": 3.94}, {"member": "Ga", "note": "It is (+2/0) in each method.", "r²SCAN": 3.93, "HSE06": 3.75, "DD-RSH-CAM": 3.98}, {"member": "Ge", "note": "It is (+1/−1) in each method.", "r²SCAN": 2.0, "HSE06": 1.89, "DD-RSH-CAM": 2.1}, {"member": "As", "note": "It is (+2/0) in each method.", "r²SCAN": 3.0, "HSE06": 2.88, "DD-RSH-CAM": 3.08}, {"member": "Sr", "note": "It is (+1/−1) in HSE06 and DD-RSH-CAM. It isn't settled in r²SCAN."}, {"member": "Y", "note": "It rests on a trapped carrier's orbital in r²SCAN. It isn't settled in HSE06 and DD-RSH-CAM. It has no larger supercell.", "r²SCAN": 4.41}, {"member": "Nb", "r²SCAN": 0.84, "HSE06": 0.89, "DD-RSH-CAM": 1.28}, {"member": "Mo", "r²SCAN": 1.66, "HSE06": 1.73, "DD-RSH-CAM": 2.33}, {"member": "Ru", "note": "It is (+2/0) in each method. It has no larger supercell.", "r²SCAN": 2.65, "HSE06": 2.85, "DD-RSH-CAM": 3.48}, {"member": "Rh", "r²SCAN": 2.86, "HSE06": 3.06, "DD-RSH-CAM": 3.69}, {"member": "Pd", "note": "It is (+1/−1) in DD-RSH-CAM.", "r²SCAN": 2.78, "HSE06": 3.02, "DD-RSH-CAM": 3.81}, {"member": "Cd", "note": "It is (+1/−1) in HSE06 and DD-RSH-CAM. It isn't settled in r²SCAN.", "HSE06": 3.97, "DD-RSH-CAM": 4.23}, {"member": "In", "note": "It is (+2/0) in HSE06 and DD-RSH-CAM. It rests on a trapped carrier's orbital in r²SCAN.", "r²SCAN": 4.18, "HSE06": 4.22, "DD-RSH-CAM": 4.47}, {"member": "Sn", "note": "It is (+1/−1) in each method.", "r²SCAN": 1.65, "HSE06": 1.73, "DD-RSH-CAM": 2.05}, {"member": "Sb", "note": "It is (+2/0) in each method. It was also given starting structures that our other runs suggested, which other members may have lacked.", "r²SCAN": 2.18, "HSE06": 2.24, "DD-RSH-CAM": 2.55}, {"member": "Ba", "note": "It is (+1/−1) in HSE06 and DD-RSH-CAM. It rests on a trapped carrier's orbital in r²SCAN.", "r²SCAN": 4.26, "HSE06": 4.07, "DD-RSH-CAM": 4.37}, {"member": "Ce", "r²SCAN": 1.74, "HSE06": 2.1, "DD-RSH-CAM": 2.46}, {"member": "Gd", "note": "It is (+2/0) in HSE06 and DD-RSH-CAM. It rests on a trapped carrier's orbital in r²SCAN. Its 4f electrons are held in the core.", "r²SCAN": 4.34, "HSE06": 4.22}, {"member": "Er", "note": "It rests on a trapped carrier's orbital in r²SCAN. It isn't settled in HSE06 and DD-RSH-CAM. Its 4f electrons are held in the core.", "r²SCAN": 4.34}, {"member": "Hf", "note": "A spread carrier makes it less sure in HSE06 and DD-RSH-CAM. It isn't settled in r²SCAN.", "HSE06": 0.51, "DD-RSH-CAM": 0.89}, {"member": "Ta", "note": "None is counted, though there may be one, in r²SCAN. It isn't settled in HSE06 and DD-RSH-CAM."}, {"member": "W", "r²SCAN": 1.07, "HSE06": 0.93, "DD-RSH-CAM": 1.31}, {"member": "Re", "r²SCAN": 1.65, "HSE06": 1.66, "DD-RSH-CAM": 1.95}, {"member": "Ir", "note": "It has no larger supercell.", "r²SCAN": 2.56, "HSE06": 2.64, "DD-RSH-CAM": 3.06}, {"member": "Pt", "r²SCAN": 3.08, "HSE06": 3.25, "DD-RSH-CAM": 3.88}, {"member": "Pb", "note": "It is (+1/−1) in each method.", "r²SCAN": 2.9, "HSE06": 2.92, "DD-RSH-CAM": 3.21}, {"member": "Bi", "note": "It is (+2/0) in each method.", "r²SCAN": 3.35, "HSE06": 3.33, "DD-RSH-CAM": 3.59}]}, {"quantity": "the acceptor level, at which it turns negative, in eV above the valence-band top", "methods_and_checks": ["Each member is one guest atom in a supercell at one k-point, corrected for the cell's size, and usually by a larger cell in r²SCAN, which in narrow gaps has four. With VASP its structures were searched for in PBEsol and relaxed in r²SCAN, with rVV10 where that is named. The hybrids HSE06 and DD-RSH-CAM, in our DFT code, start mainly from those and from each other's, and r²SCAN's levels are set against HSE06's band edges, so the three aren't independent. Spin–orbit coupling is left out. Where an element has several sites, members may be on different ones. A value that isn't settled is left out, and the members' own records have further doubts. On 104 measured levels r²SCAN was 14% of the gap off on average, which passed our mark. It missed on 3d metals on a site and in Ge. On 105 measured levels HSE06 was 13% of the gap off on average, which passed our mark. It missed on 3d metals on a site, on interstitials and in Ge. On 98 measured levels DD-RSH-CAM was 16% of the gap off on average, which passed our mark. It missed on 3d metals on a site, on interstitials, in Ge, on single acceptors, on interstitial hydrogen and on 3d metals. The tests of the method as it's run here weren't blind: the calculation, and our rules for which values count, were refined after results on those cases had been seen, though nothing was fitted to them. In earlier blind tests against measurement, all three passed our mark on hydrogen and missed it on single donors, and r²SCAN passed it on 3d metals and missed it on single acceptors. A level in the gap is never negative, so the tally of signs says nothing here."], "members": [{"member": "Li", "note": "It is (+1/−1) in r²SCAN. It is (+1/−2) in HSE06 and DD-RSH-CAM. It rests on a trapped carrier's orbital in r²SCAN. It was also given starting structures that our other runs suggested, which other members may have lacked.", "r²SCAN": 1.15, "HSE06": 1.27, "DD-RSH-CAM": 2.29}, {"member": "Be", "note": "It rests on a trapped carrier's orbital in r²SCAN. It isn't settled in HSE06. It has no larger supercell.", "r²SCAN": 1.05, "DD-RSH-CAM": 2.13}, {"member": "B", "r²SCAN": 4.41, "HSE06": 4.5, "DD-RSH-CAM": 5.38}, {"member": "C", "note": "It is (+1/−1) in each method.", "r²SCAN": 3.37, "HSE06": 3.56, "DD-RSH-CAM": 4.63}, {"member": "Na", "note": "It is (0/−2) in HSE06. It rests on a trapped carrier's orbital in r²SCAN. It isn't settled in DD-RSH-CAM.", "r²SCAN": 0.94, "HSE06": 1.15}, {"member": "Mg", "note": "It is (+1/−1) in each method.", "r²SCAN": 1.17, "HSE06": 1.3, "DD-RSH-CAM": 2.31}, {"member": "Al", "r²SCAN": 4.54, "DD-RSH-CAM": 5.27}, {"member": "P", "note": "None is counted, though there may be one, in each method."}, {"member": "K", "note": "It is (0/−2) in HSE06 and DD-RSH-CAM. It rests on a trapped carrier's orbital in r²SCAN.", "r²SCAN": 0.99, "HSE06": 1.18, "DD-RSH-CAM": 2.08}, {"member": "Ca", "note": "It is (+1/−1) in each method.", "r²SCAN": 0.88, "HSE06": 1.03, "DD-RSH-CAM": 2.0}, {"member": "Sc", "r²SCAN": 4.55, "HSE06": 4.65, "DD-RSH-CAM": 5.55}, {"member": "Ti", "note": "It isn't settled in r²SCAN.", "HSE06": 4.32, "DD-RSH-CAM": 5.41}, {"member": "V", "r²SCAN": 3.67, "HSE06": 3.58, "DD-RSH-CAM": 4.36}, {"member": "Cr", "r²SCAN": 3.81, "HSE06": 3.42, "DD-RSH-CAM": 4.08}, {"member": "Mn", "note": "It isn't settled in DD-RSH-CAM.", "r²SCAN": 2.83, "HSE06": 2.52}, {"member": "Fe", "note": "It isn't settled in DD-RSH-CAM.", "r²SCAN": 2.83, "HSE06": 2.67}, {"member": "Co", "note": "It has no larger supercell.", "r²SCAN": 2.44, "HSE06": 2.12, "DD-RSH-CAM": 2.74}, {"member": "Ni", "note": "It is (+2/−1) in HSE06. It isn't settled in DD-RSH-CAM. It has no larger supercell.", "r²SCAN": 1.6, "HSE06": 1.25}, {"member": "Cu", "note": "It isn't settled in DD-RSH-CAM. It has no larger supercell.", "r²SCAN": 1.75, "HSE06": 1.34}, {"member": "Zn", "note": "It is (+1/−1) in each method.", "r²SCAN": 1.1, "HSE06": 1.26, "DD-RSH-CAM": 2.28}, {"member": "Ga", "note": "It is (0/−2) in each method.", "r²SCAN": 4.0, "HSE06": 3.98, "DD-RSH-CAM": 4.95}, {"member": "Ge", "note": "It is (+1/−1) in each method.", "r²SCAN": 2.92, "HSE06": 3.06, "DD-RSH-CAM": 4.12}, {"member": "As", "note": "None is counted, though there may be one, in each method."}, {"member": "Sr", "note": "It is (+1/−1) in HSE06 and DD-RSH-CAM. It rests on a trapped carrier's orbital in r²SCAN.", "r²SCAN": 0.74, "HSE06": 0.7}, {"member": "Y", "note": "None is counted, though there may be one, in r²SCAN. It isn't settled in HSE06 and DD-RSH-CAM. It has no larger supercell."}, {"member": "Nb", "r²SCAN": 4.46, "HSE06": 4.56, "DD-RSH-CAM": 5.51}, {"member": "Mo", "note": "It is (0/−2) in DD-RSH-CAM.", "r²SCAN": 4.72, "HSE06": 4.66, "DD-RSH-CAM": 5.62}, {"member": "Ru", "note": "It is (0/−2) in DD-RSH-CAM. It has no larger supercell.", "r²SCAN": 3.48, "HSE06": 3.46, "DD-RSH-CAM": 4.43}, {"member": "Rh", "r²SCAN": 3.17, "HSE06": 2.98, "DD-RSH-CAM": 3.43}, {"member": "Pd", "note": "It is (+1/−1) in DD-RSH-CAM.", "r²SCAN": 2.17, "HSE06": 1.94, "DD-RSH-CAM": 2.41}, {"member": "Ag", "r²SCAN": 1.73, "HSE06": 1.66, "DD-RSH-CAM": 2.33}, {"member": "Cd", "note": "It is (+1/−1) in HSE06 and DD-RSH-CAM. It rests on a trapped carrier's orbital in r²SCAN.", "r²SCAN": 0.93, "HSE06": 0.98, "DD-RSH-CAM": 1.98}, {"member": "In", "note": "It is (0/−2) in each method.", "r²SCAN": 3.86, "HSE06": 3.81, "DD-RSH-CAM": 4.79}, {"member": "Sn", "note": "It is (+1/−1) in each method.", "r²SCAN": 3.27, "HSE06": 3.22, "DD-RSH-CAM": 4.17}, {"member": "Sb", "note": "It is (0/−5) in each method. It was also given starting structures that our other runs suggested, which other members may have lacked.", "r²SCAN": 3.69, "HSE06": 3.77, "DD-RSH-CAM": 4.68}, {"member": "Ba", "note": "It is (+1/−1) in HSE06 and DD-RSH-CAM. It rests on a trapped carrier's orbital in r²SCAN.", "r²SCAN": 0.76, "HSE06": 0.87, "DD-RSH-CAM": 1.85}, {"member": "Ce", "note": "It isn't settled in r²SCAN.", "HSE06": 4.73, "DD-RSH-CAM": 5.63}, {"member": "Gd", "note": "None is counted, though there may be one, in r²SCAN. Its 4f electrons are held in the core.", "HSE06": 4.72, "DD-RSH-CAM": 5.63}, {"member": "Er", "note": "Its 4f electrons are held in the core.", "r²SCAN": 4.58, "HSE06": 4.69, "DD-RSH-CAM": 5.6}, {"member": "Hf", "note": "None was found in HSE06 and DD-RSH-CAM. None is counted, though there may be one, in r²SCAN."}, {"member": "Ta", "note": "None is counted, though there may be one, in r²SCAN. It isn't settled in HSE06 and DD-RSH-CAM."}, {"member": "W", "r²SCAN": 4.3, "HSE06": 4.39, "DD-RSH-CAM": 5.28}, {"member": "Re", "r²SCAN": 3.79, "HSE06": 3.9, "DD-RSH-CAM": 4.66}, {"member": "Ir", "note": "It has no larger supercell.", "r²SCAN": 3.04, "HSE06": 3.16, "DD-RSH-CAM": 4.08}, {"member": "Pt", "r²SCAN": 2.08, "HSE06": 1.89, "DD-RSH-CAM": 2.62}, {"member": "Au", "note": "It is (0/−2) in each method. It has no larger supercell.", "r²SCAN": 2.04, "HSE06": 1.98, "DD-RSH-CAM": 2.73}, {"member": "Pb", "note": "It is (+1/−1) in each method.", "r²SCAN": 2.02, "HSE06": 2.03, "DD-RSH-CAM": 3.0}, {"member": "Bi", "note": "It is (0/−2) in each method.", "r²SCAN": 3.9, "HSE06": 3.87, "DD-RSH-CAM": 4.72}]}, {"quantity": "formation energy from the elements at 0 K, with the Fermi level in mid-gap, in eV", "methods_and_checks": ["The guest comes from its element at 0 K, and any atom that it replaces returns to its own, so no compound limits their chemical potentials. The Fermi level is in the middle of HSE06's gap, and each method has its own lowest charge there. The elements have r²SCAN's structures and magnetic orders in each method, but for weak moments and moves worth under 0.05 eV, and any change that r²SCAN found in a larger supercell is added in each. Unless it's noted otherwise, the r²SCAN and rev-vdW-DF2 values are VASP's, shifted by our DFT code's difference from it on single points in r²SCAN. The HSE06 value comes from the same code and supercells as its levels, with no dispersion forces. The rev-vdW-DF2 value comes from single points in VASP on r²SCAN's structures and spins, at each charge within 0.5 eV of the lowest in r²SCAN. HSE06's and rev-vdW-DF2's formation energies haven't been checked against measurements."], "members": [{"member": "Li", "note": "HSE06's value rests on elemental La, and a hybrid is poorly suited to a metal with partly filled d bands. It was also given starting structures that our other runs suggested, which other members may have lacked.", "r²SCAN": 6.18, "HSE06": 6.12, "rev-vdW-DF2": 5.63}, {"member": "Be", "note": "HSE06's value rests on elemental La, and a hybrid is poorly suited to a metal with partly filled d bands. It has no larger supercell.", "r²SCAN": 4.91, "HSE06": 4.79, "rev-vdW-DF2": 4.6}, {"member": "B", "note": "HSE06's value rests on elemental La, and a hybrid is poorly suited to a metal with partly filled d bands.", "r²SCAN": 4.42, "HSE06": 4.09, "rev-vdW-DF2": 4.38}, {"member": "C", "note": "HSE06's value rests on elemental La, and a hybrid is poorly suited to a metal with partly filled d bands. The shift of VASP's values is 0.27 eV downwards.", "r²SCAN": 7.43, "HSE06": 6.9, "rev-vdW-DF2": 7.38}, {"member": "Na", "note": "HSE06's value rests on elemental La, and a hybrid is poorly suited to a metal with partly filled d bands.", "r²SCAN": 6.05, "HSE06": 6.14, "rev-vdW-DF2": 5.6}, {"member": "Mg", "note": "HSE06's value rests on elemental La, and a hybrid is poorly suited to a metal with partly filled d bands.", "r²SCAN": 4.36, "HSE06": 4.5, "rev-vdW-DF2": 3.98}, {"member": "Al", "note": "HSE06's value rests on elemental La, and a hybrid is poorly suited to a metal with partly filled d bands.", "r²SCAN": 2.97, "HSE06": 3.13, "rev-vdW-DF2": 2.86}, {"member": "Si", "note": "HSE06's value rests on elemental La, and a hybrid is poorly suited to a metal with partly filled d bands.", "r²SCAN": 2.56, "HSE06": 2.53, "rev-vdW-DF2": 2.75}, {"member": "P", "note": "HSE06's value rests on elemental La, and a hybrid is poorly suited to a metal with partly filled d bands.", "r²SCAN": 4.08, "HSE06": 3.61, "rev-vdW-DF2": 4.65}, {"member": "K", "note": "HSE06's value rests on elemental La, and a hybrid is poorly suited to a metal with partly filled d bands.", "r²SCAN": 5.93, "HSE06": 6.03, "rev-vdW-DF2": 5.38}, {"member": "Ca", "note": "HSE06's value rests on elemental La, and a hybrid is poorly suited to a metal with partly filled d bands.", "r²SCAN": 2.34, "HSE06": 2.5, "rev-vdW-DF2": 1.99}, {"member": "Sc", "note": "HSE06's value rests on elemental La and Sc, and a hybrid is poorly suited to a metal with partly filled d bands.", "r²SCAN": 0.52, "HSE06": 0.54, "rev-vdW-DF2": 0.52}, {"member": "Ti", "note": "HSE06's value rests on elemental La and Ti, and a hybrid is poorly suited to a metal with partly filled d bands. The shift of VASP's values is 0.24 eV downwards.", "r²SCAN": 0.94, "HSE06": 0.88, "rev-vdW-DF2": 1.1}, {"member": "V", "note": "The charge in mid-gap is +1 in r²SCAN, +1 in HSE06, +2 in rev-vdW-DF2. HSE06's value rests on elemental La and V, and a hybrid is poorly suited to a metal with partly filled d bands. The shift of VASP's values is 0.26 eV downwards.", "r²SCAN": 3.59, "HSE06": 3.06, "rev-vdW-DF2": 3.87}, {"member": "Cr", "note": "HSE06's value rests on elemental Cr and La, and a hybrid is poorly suited to a magnetic metal.", "r²SCAN": 5.16, "HSE06": 5.11, "rev-vdW-DF2": 5.6}, {"member": "Mn", "note": "HSE06's value rests on elemental La and Mn, and a hybrid is poorly suited to a magnetic metal.", "r²SCAN": 5.42, "HSE06": 5.13, "rev-vdW-DF2": 5.77}, {"member": "Fe", "note": "HSE06's value rests on elemental Fe and La, and a hybrid is poorly suited to a magnetic metal.", "r²SCAN": 6.45, "HSE06": 5.95, "rev-vdW-DF2": 6.78}, {"member": "Co", "note": "HSE06's value rests on elemental Co and La, and a hybrid is poorly suited to a magnetic metal. It has no larger supercell.", "r²SCAN": 7.88, "HSE06": 6.78, "rev-vdW-DF2": 8.15}, {"member": "Ni", "note": "HSE06's value rests on elemental La and Ni, and a hybrid is poorly suited to a magnetic metal. It has no larger supercell.", "r²SCAN": 8.06, "HSE06": 7.19, "rev-vdW-DF2": 8.25}, {"member": "Cu", "note": "It has no larger supercell.", "r²SCAN": 8.46, "rev-vdW-DF2": 7.87}, {"member": "Zn", "note": "HSE06's value rests on elemental La, and a hybrid is poorly suited to a metal with partly filled d bands.", "r²SCAN": 6.77, "HSE06": 6.68, "rev-vdW-DF2": 6.44}, {"member": "Ga", "note": "HSE06's value rests on elemental La, and a hybrid is poorly suited to a metal with partly filled d bands.", "r²SCAN": 5.46, "HSE06": 5.5, "rev-vdW-DF2": 5.33}, {"member": "Ge", "note": "HSE06's value rests on elemental La, and a hybrid is poorly suited to a metal with partly filled d bands. The shift of VASP's values is 0.21 eV downwards.", "r²SCAN": 6.08, "HSE06": 5.86, "rev-vdW-DF2": 6.2}, {"member": "As", "note": "HSE06's value rests on elemental La, and a hybrid is poorly suited to a metal with partly filled d bands.", "r²SCAN": 6.69, "HSE06": 6.45, "rev-vdW-DF2": 6.38}, {"member": "Sr", "note": "HSE06's value rests on elemental La, and a hybrid is poorly suited to a metal with partly filled d bands.", "r²SCAN": 2.38, "HSE06": 2.51, "rev-vdW-DF2": 2.06}, {"member": "Y", "note": "HSE06's value rests on elemental La and Y, and a hybrid is poorly suited to a metal with partly filled d bands. It has no larger supercell.", "r²SCAN": -0.28, "HSE06": -0.23, "rev-vdW-DF2": -0.26}, {"member": "Zr", "note": "HSE06's value rests on elemental La and Zr, and a hybrid is poorly suited to a metal with partly filled d bands.", "r²SCAN": -0.68, "HSE06": -0.63, "rev-vdW-DF2": -0.43}, {"member": "Nb", "note": "HSE06's value rests on elemental La and Nb, and a hybrid is poorly suited to a metal with partly filled d bands.", "r²SCAN": 1.07, "HSE06": 1.11, "rev-vdW-DF2": 1.41}, {"member": "Mo", "note": "The charge in mid-gap is +3 in r²SCAN, +2 in HSE06, +3 in rev-vdW-DF2. HSE06's value rests on elemental La and Mo, and a hybrid is poorly suited to a metal with partly filled d bands.", "r²SCAN": 4.51, "HSE06": 4.77, "rev-vdW-DF2": 4.73}, {"member": "Ru", "note": "HSE06's value rests on elemental La and Ru, and a hybrid is poorly suited to a metal with partly filled d bands. It has no larger supercell.", "r²SCAN": 8.22, "HSE06": 7.88, "rev-vdW-DF2": 8.53}, {"member": "Rh", "note": "HSE06's value rests on elemental La and Rh, and a hybrid is poorly suited to a metal with partly filled d bands.", "r²SCAN": 8.79, "HSE06": 8.51, "rev-vdW-DF2": 8.73}, {"member": "Pd", "note": "HSE06's value rests on elemental La and Pd, and a hybrid is poorly suited to a metal with partly filled d bands.", "r²SCAN": 9.36, "HSE06": 9.11, "rev-vdW-DF2": 9.02}, {"member": "Ag", "r²SCAN": 8.92, "rev-vdW-DF2": 8.37}, {"member": "Cd", "note": "HSE06's value rests on elemental La, and a hybrid is poorly suited to a metal with partly filled d bands.", "r²SCAN": 6.73, "HSE06": 6.86, "rev-vdW-DF2": 6.48}, {"member": "In", "note": "HSE06's value rests on elemental La, and a hybrid is poorly suited to a metal with partly filled d bands.", "r²SCAN": 5.42, "HSE06": 5.68, "rev-vdW-DF2": 5.47}, {"member": "Sn", "note": "HSE06's value rests on elemental La, and a hybrid is poorly suited to a metal with partly filled d bands.", "r²SCAN": 5.19, "HSE06": 5.37, "rev-vdW-DF2": 5.24}, {"member": "Sb", "note": "HSE06's value rests on elemental La, and a hybrid is poorly suited to a metal with partly filled d bands. It was also given starting structures that our other runs suggested, which other members may have lacked.", "r²SCAN": 5.8, "HSE06": 5.86, "rev-vdW-DF2": 6.07}, {"member": "Ba", "note": "HSE06's value rests on elemental La, and a hybrid is poorly suited to a metal with partly filled d bands.", "r²SCAN": 2.87, "HSE06": 2.95, "rev-vdW-DF2": 2.51}, {"member": "Ce", "note": "HSE06's value rests on elemental Ce and La, and a hybrid is poorly suited to a metal with partly filled d bands.", "r²SCAN": -0.76, "HSE06": -1.17, "rev-vdW-DF2": -0.5}, {"member": "Gd", "note": "HSE06's value rests on elemental La, and a hybrid is poorly suited to a metal with partly filled d bands. The 4f electrons of Gd are held in the core, in the metal too, which may move all these values alike by some tenths of an eV. Its 4f electrons are held in the core.", "r²SCAN": -0.06, "HSE06": 0.01, "rev-vdW-DF2": 0.01}, {"member": "Er", "note": "HSE06's value rests on elemental La, and a hybrid is poorly suited to a metal with partly filled d bands. The 4f electrons of Er are held in the core, in the metal too, which may move all these values alike by some tenths of an eV. Its 4f electrons are held in the core.", "r²SCAN": -0.11, "HSE06": -0.01, "rev-vdW-DF2": -0.04}, {"member": "Hf", "note": "HSE06's value rests on elemental Hf and La, and a hybrid is poorly suited to a metal with partly filled d bands.", "r²SCAN": -0.79, "HSE06": -0.71, "rev-vdW-DF2": -0.5}, {"member": "Ta", "note": "HSE06's value rests on elemental La and Ta, and a hybrid is poorly suited to a metal with partly filled d bands. The shift of VASP's values is 0.22 eV downwards.", "r²SCAN": 0.4, "HSE06": 0.4, "rev-vdW-DF2": 0.77}, {"member": "W", "note": "HSE06's value rests on elemental La and W, and a hybrid is poorly suited to a metal with partly filled d bands. The shift of VASP's values is 0.55 eV downwards.", "r²SCAN": 3.26, "HSE06": 3.41, "rev-vdW-DF2": 3.56}, {"member": "Re", "note": "The charge in mid-gap is +2 in r²SCAN, +3 in HSE06, +2 in rev-vdW-DF2. HSE06's value rests on elemental La and Re, and a hybrid is poorly suited to a metal with partly filled d bands. The shift of VASP's values is 0.47 eV downwards.", "r²SCAN": 6.38, "HSE06": 6.35, "rev-vdW-DF2": 6.71}, {"member": "Ir", "note": "The shift of VASP's values is 0.23 eV downwards. It has no larger supercell.", "r²SCAN": 9.29, "rev-vdW-DF2": 9.3}, {"member": "Pt", "note": "HSE06's value rests on elemental La and Pt, and a hybrid is poorly suited to a metal with partly filled d bands.", "r²SCAN": 9.12, "HSE06": 8.77, "rev-vdW-DF2": 8.84}, {"member": "Au", "note": "It has no larger supercell.", "r²SCAN": 9.06, "rev-vdW-DF2": 8.55}, {"member": "Pb", "note": "HSE06's value rests on elemental La, and a hybrid is poorly suited to a metal with partly filled d bands.", "r²SCAN": 6.54, "HSE06": 6.71, "rev-vdW-DF2": 6.06}, {"member": "Bi", "note": "HSE06's value rests on elemental La, and a hybrid is poorly suited to a metal with partly filled d bands.", "r²SCAN": 6.19, "HSE06": 6.3, "rev-vdW-DF2": 5.7}], "agreement": {"margin": 0.1, "all methods": {"on_each_member's_sign": {"agree": 48, "disagree": 0, "too_close_to_tell": 2}, "on_each_pair's_order": {"agree": 1136, "disagree": 45, "too_close_to_tell": 44}}, "rev-vdW-DF2 against r²SCAN": {"on_each_member's_sign": {"agree": 48, "disagree": 0, "too_close_to_tell": 2}, "on_each_pair's_order": {"agree": 1159, "disagree": 30, "too_close_to_tell": 36}, "mean_difference": -0.0336, "mean_absolute_difference_as_percent_of_the_mean_size": 5.7, "mean_absolute_difference_in_changes_between_members_as_percent_of_their_mean_size": 10.7}, "HSE06 against r²SCAN": {"on_each_member's_sign": {"agree": 44, "disagree": 0, "too_close_to_tell": 2}, "on_each_pair's_order": {"agree": 989, "disagree": 8, "too_close_to_tell": 38}, "mean_difference": -0.0983, "mean_absolute_difference_as_percent_of_the_mean_size": 4.7, "mean_absolute_difference_in_changes_between_members_as_percent_of_their_mean_size": 9.2}}}, {"quantity": "its charge with the Fermi level in mid-gap", "methods_and_checks": ["Each member is one guest atom in a supercell at one k-point, corrected for the cell's size, and usually by a larger cell in r²SCAN, which in narrow gaps has four. With VASP its structures were searched for in PBEsol and relaxed in r²SCAN, with rVV10 where that is named. The hybrids HSE06 and DD-RSH-CAM, in our DFT code, start mainly from those and from each other's, and r²SCAN's levels are set against HSE06's band edges, so the three aren't independent. Spin–orbit coupling is left out. Where an element has several sites, members may be on different ones. A value that isn't settled is left out, and the members' own records have further doubts. On 104 measured levels r²SCAN was 14% of the gap off on average, which passed our mark. It missed on 3d metals on a site and in Ge. On 105 measured levels HSE06 was 13% of the gap off on average, which passed our mark. It missed on 3d metals on a site, on interstitials and in Ge. On 98 measured levels DD-RSH-CAM was 16% of the gap off on average, which passed our mark. It missed on 3d metals on a site, on interstitials, in Ge, on single acceptors, on interstitial hydrogen and on 3d metals. The tests of the method as it's run here weren't blind: the calculation, and our rules for which values count, were refined after results on those cases had been seen, though nothing was fitted to them. In earlier blind tests against measurement, all three passed our mark on hydrogen and missed it on single donors, and r²SCAN passed it on 3d metals and missed it on single acceptors. In the tallies, a charge of 0 or two equal charges count as too close to tell."], "members": [{"member": "Li", "note": "It was also given starting structures that our other runs suggested, which other members may have lacked.", "r²SCAN": -2.0, "HSE06": -2.0, "DD-RSH-CAM": -2.0}, {"member": "Be", "note": "It has no larger supercell.", "r²SCAN": -1.0, "HSE06": -1.0}, {"member": "B", "r²SCAN": 0.0, "HSE06": 0.0, "DD-RSH-CAM": 0.0}, {"member": "C", "r²SCAN": 1.0, "HSE06": 1.0, "DD-RSH-CAM": 1.0}, {"member": "Na", "r²SCAN": -2.0, "HSE06": -2.0, "DD-RSH-CAM": -2.0}, {"member": "Mg", "r²SCAN": -1.0, "HSE06": -1.0, "DD-RSH-CAM": -1.0}, {"member": "Al", "r²SCAN": 0.0, "HSE06": 0.0, "DD-RSH-CAM": 0.0}, {"member": "Si", "r²SCAN": 1.0, "HSE06": 1.0, "DD-RSH-CAM": 1.0}, {"member": "P", "r²SCAN": 2.0, "HSE06": 2.0, "DD-RSH-CAM": 2.0}, {"member": "K", "r²SCAN": -2.0, "HSE06": -2.0, "DD-RSH-CAM": -2.0}, {"member": "Ca", "r²SCAN": -1.0, "HSE06": -1.0, "DD-RSH-CAM": -1.0}, {"member": "Sc", "r²SCAN": 0.0, "HSE06": 0.0, "DD-RSH-CAM": 0.0}, {"member": "Ti", "r²SCAN": 1.0, "HSE06": 1.0, "DD-RSH-CAM": 1.0}, {"member": "V", "r²SCAN": 1.0, "HSE06": 1.0, "DD-RSH-CAM": 1.0}, {"member": "Cr", "r²SCAN": 0.0, "HSE06": 0.0, "DD-RSH-CAM": 0.0}, {"member": "Mn", "r²SCAN": 0.0, "HSE06": 0.0}, {"member": "Fe", "r²SCAN": 0.0, "HSE06": 0.0}, {"member": "Co", "note": "It has no larger supercell.", "r²SCAN": -1.0, "HSE06": -1.0, "DD-RSH-CAM": -1.0}, {"member": "Ni", "note": "It has no larger supercell.", "r²SCAN": -1.0, "HSE06": -1.0}, {"member": "Cu", "note": "It has no larger supercell.", "r²SCAN": -2.0}, {"member": "Zn", "r²SCAN": -1.0, "HSE06": -1.0, "DD-RSH-CAM": -1.0}, {"member": "Ga", "r²SCAN": 0.0, "HSE06": 0.0, "DD-RSH-CAM": 0.0}, {"member": "Ge", "r²SCAN": 1.0, "HSE06": 1.0, "DD-RSH-CAM": 1.0}, {"member": "As", "r²SCAN": 0.0, "HSE06": 0.0, "DD-RSH-CAM": 2.0}, {"member": "Sr", "r²SCAN": -1.0, "HSE06": -1.0, "DD-RSH-CAM": -1.0}, {"member": "Y", "note": "It has no larger supercell.", "r²SCAN": 0.0, "HSE06": 0.0, "DD-RSH-CAM": 0.0}, {"member": "Zr", "r²SCAN": 1.0, "HSE06": 1.0, "DD-RSH-CAM": 1.0}, {"member": "Nb", "r²SCAN": 2.0, "HSE06": 2.0, "DD-RSH-CAM": 2.0}, {"member": "Mo", "r²SCAN": 3.0, "HSE06": 2.0, "DD-RSH-CAM": 2.0}, {"member": "Ru", "note": "It has no larger supercell.", "r²SCAN": 0.0, "HSE06": 0.0, "DD-RSH-CAM": 0.0}, {"member": "Rh", "r²SCAN": 0.0, "HSE06": 0.0, "DD-RSH-CAM": 0.0}, {"member": "Pd", "r²SCAN": -1.0, "HSE06": -1.0, "DD-RSH-CAM": -1.0}, {"member": "Ag", "r²SCAN": -2.0}, {"member": "Cd", "r²SCAN": -1.0, "HSE06": -1.0, "DD-RSH-CAM": -1.0}, {"member": "In", "r²SCAN": 0.0, "HSE06": 0.0, "DD-RSH-CAM": 0.0}, {"member": "Sn", "r²SCAN": 1.0, "HSE06": 1.0, "DD-RSH-CAM": 1.0}, {"member": "Sb", "note": "It was also given starting structures that our other runs suggested, which other members may have lacked.", "r²SCAN": 2.0, "HSE06": 2.0, "DD-RSH-CAM": 2.0}, {"member": "Ba", "r²SCAN": -1.0, "HSE06": -1.0, "DD-RSH-CAM": -1.0}, {"member": "Ce", "r²SCAN": 1.0, "HSE06": 1.0, "DD-RSH-CAM": 1.0}, {"member": "Gd", "note": "Its 4f electrons are held in the core.", "r²SCAN": 0.0, "HSE06": 0.0, "DD-RSH-CAM": 0.0}, {"member": "Er", "note": "Its 4f electrons are held in the core.", "r²SCAN": 0.0, "HSE06": 0.0, "DD-RSH-CAM": 0.0}, {"member": "Hf", "r²SCAN": 1.0, "HSE06": 1.0, "DD-RSH-CAM": 1.0}, {"member": "Ta", "r²SCAN": 2.0, "HSE06": 2.0, "DD-RSH-CAM": 2.0}, {"member": "W", "r²SCAN": 3.0, "HSE06": 3.0, "DD-RSH-CAM": 3.0}, {"member": "Re", "r²SCAN": 2.0, "HSE06": 3.0, "DD-RSH-CAM": 3.0}, {"member": "Ir", "note": "It has no larger supercell.", "r²SCAN": 0.0}, {"member": "Pt", "r²SCAN": -1.0, "HSE06": -1.0}, {"member": "Au", "note": "It has no larger supercell.", "r²SCAN": -2.0}, {"member": "Pb", "r²SCAN": -1.0, "HSE06": -1.0, "DD-RSH-CAM": -1.0}, {"member": "Bi", "r²SCAN": 0.0, "HSE06": 0.0, "DD-RSH-CAM": 0.0}], "agreement": {"all methods": {"on_each_member's_sign": {"agree": 31, "disagree": 0, "too_close_to_tell": 15}, "on_each_pair's_order": {"agree": 794, "disagree": 10, "too_close_to_tell": 231}}, "HSE06 against r²SCAN": {"on_each_member's_sign": {"agree": 31, "disagree": 0, "too_close_to_tell": 15}, "on_each_pair's_order": {"agree": 808, "disagree": 1, "too_close_to_tell": 226}, "mean_difference": 0.0, "mean_absolute_difference_as_percent_of_the_mean_size": 4.7, "mean_absolute_difference_in_changes_between_members_as_percent_of_their_mean_size": 6.3}, "DD-RSH-CAM against r²SCAN": {"on_each_member's_sign": {"agree": 28, "disagree": 0, "too_close_to_tell": 13}, "on_each_pair's_order": {"agree": 636, "disagree": 10, "too_close_to_tell": 174}, "mean_difference": 0.0488, "mean_absolute_difference_as_percent_of_the_mean_size": 10.0, "mean_absolute_difference_in_changes_between_members_as_percent_of_their_mean_size": 13.4}}}, {"quantity": "the distance from the guest to its nearest atom at that charge, in Å", "methods_and_checks": ["It is VASP's, in the first supercell, after a search in PBEsol, and wasn't checked against measurement. Each functional relaxes from the last one's structure, and stops once it's predicted to gain under 8 meV more (16 in r²SCAN, after its first step), so distances may be a few hundredths of an Å off its own minimum, or still the last one's."], "members": [{"member": "Li", "note": "It was also given starting structures that our other runs suggested, which other members may have lacked.", "r²SCAN": 2.02}, {"member": "Be", "note": "It has no larger supercell.", "r²SCAN": 1.6}, {"member": "B", "r²SCAN": 1.4}, {"member": "C", "r²SCAN": 1.29}, {"member": "Na", "r²SCAN": 2.58}, {"member": "Mg", "r²SCAN": 2.11}, {"member": "Al", "r²SCAN": 1.86}, {"member": "Si", "r²SCAN": 1.68}, {"member": "P", "r²SCAN": 1.54}, {"member": "K", "r²SCAN": 2.72}, {"member": "Ca", "r²SCAN": 2.42}, {"member": "Sc", "r²SCAN": 2.21}, {"member": "Ti", "r²SCAN": 1.87}, {"member": "V", "r²SCAN": 1.82}, {"member": "Cr", "r²SCAN": 2.06}, {"member": "Mn", "r²SCAN": 1.91}, {"member": "Fe", "r²SCAN": 1.96}, {"member": "Co", "note": "It has no larger supercell.", "r²SCAN": 1.87}, {"member": "Ni", "note": "It has no larger supercell.", "r²SCAN": 1.92}, {"member": "Cu", "note": "It has no larger supercell.", "r²SCAN": 1.79}, {"member": "Zn", "r²SCAN": 1.95}, {"member": "Ga", "r²SCAN": 1.94}, {"member": "Ge", "r²SCAN": 1.8}, {"member": "As", "r²SCAN": 1.82}, {"member": "Sr", "r²SCAN": 2.55}, {"member": "Y", "note": "It has no larger supercell.", "r²SCAN": 2.33}, {"member": "Zr", "r²SCAN": 2.17}, {"member": "Nb", "r²SCAN": 1.96}, {"member": "Mo", "r²SCAN": 1.96}, {"member": "Ru", "note": "It has no larger supercell.", "r²SCAN": 1.95}, {"member": "Rh", "r²SCAN": 2.19}, {"member": "Pd", "r²SCAN": 2.16}, {"member": "Ag", "r²SCAN": 2.22}, {"member": "Cd", "r²SCAN": 2.43}, {"member": "In", "r²SCAN": 2.29}, {"member": "Sn", "r²SCAN": 2.15}, {"member": "Sb", "note": "It was also given starting structures that our other runs suggested, which other members may have lacked.", "r²SCAN": 2.05}, {"member": "Ba", "r²SCAN": 2.65}, {"member": "Ce", "r²SCAN": 2.29}, {"member": "Gd", "note": "Its 4f electrons are held in the core.", "r²SCAN": 2.31}, {"member": "Er", "note": "Its 4f electrons are held in the core.", "r²SCAN": 2.32}, {"member": "Hf", "r²SCAN": 2.14}, {"member": "Ta", "r²SCAN": 1.99}, {"member": "W", "r²SCAN": 1.9}, {"member": "Re", "r²SCAN": 1.95}, {"member": "Ir", "note": "It has no larger supercell.", "r²SCAN": 1.89}, {"member": "Pt", "r²SCAN": 2.08}, {"member": "Au", "note": "It has no larger supercell.", "r²SCAN": 1.98}, {"member": "Pb", "r²SCAN": 2.56}, {"member": "Bi", "r²SCAN": 2.39}]}]}